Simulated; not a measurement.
{"subject": "Diffusion of one Au adatom on bare GaAs(110)", "series": ["Adatoms on bare GaAs(110), in which the adatom changes", "Au adatoms on bare faces of compounds and semiconductors, in which the substrate changes"], "substrate": "The cell has Ga₃₀As₃₀ and one adatom, in 11.98 × 11.30 Å at 90°, and is 24.0 Å high. The slab was cut from the bulk crystal, with 5 atomic layers and a bare, relaxed back. The lowest 2 are held. Its lattice constants are r²SCAN+rVV10's. The clean slab was relaxed in each semilocal method, also from one random shake, which found nothing lower by over 0.02 eV.", "method": {"r²SCAN+rVV10": "Plane-wave PAW in the DFT code, with a cutoff of 450 eV (the middle of a smooth one), 2 × 2 k-points shifted off Γ, Gaussian smearing of 0.01 eV extrapolated to zero, and a dipole correction. Spin is collinear, with a free moment. Each site and saddle is converged to 0.03 eV/Å on DFT's own forces, and each saddle's DFT curvature along its path is negative or nearly zero, unless a doubt says otherwise. Forces had an SCF tolerance of 1e-6 eV an atom, which is looser than the default. Each energy had the default, and the program's search for lower electronic states.", "rev-vdW-DF2": "Converged in the same way in the same cell, with a cutoff of 420 eV. Its points began at r²SCAN+rVV10's, and it had no search of its own for other sites or paths.", "PBEsol": "Converged in the same way in the same cell, with a cutoff of 420 eV. r²SCAN+rVV10's points didn't give its barriers, so it had a search of its own, from those paths.", "HSE06+D3(BJ)": "Single points on r²SCAN+rVV10's structures, at 420 eV, with the search for lower electronic states. D3 has its published weights, under which its coefficients can jump along a path, so the barriers are HSE06's without it. Only each route's highest saddle was repeated.", "search": "The learned potential PET-MAD-S v1.6.0, corrected to this case's 55 r²SCAN+rVV10 points, proposed the structures. From 16 unlike places it found 1 site and traced 3 paths between sites. Exchange with the surface's atoms isn't covered. Every energy here is DFT's, but which sites a saddle joins, and the stability of each point in other directions, rest on that corrected potential. One more round let routes stop at minima beneath the surface that lie above the lowest site, and gave no clearly lower route on the corrected potential.", "left_out": "The energies have no zero-point or thermal part, and no spin–orbit coupling. The cell is neutral, and the surface has no defects but those named."}, "known_errors": ["Against 87 measured barriers on flat faces, mostly of metals, r²SCAN+rVV10's median error is 26% (0.08 eV), more often too high than too low, which misses our mark of 20%. Between cases that share an adatom or a substrate and differ by over 0.1 eV, it has the right order in 169 of 186 pairs, with a mean error of 47% of the mean difference. The measurements have errors too, and those of different laboratories sometimes differ severalfold. Only 9 of them aren't on metals (Ge(001), Si(001), TiO2(110), graphene), and there the median error is 31% (0.09 eV), or 26% in PBEsol.", "Against 26 measured adsorption energies of metal atoms, nearly all on metals, r²SCAN+rVV10's median error is 26% (0.53 eV; always guessing the measured median gives 15%), and it binds too strongly in 21. That misses our mark of 10%.", "A harder search from other starts, begun on another potential, was made for 19 random cases of this sort (4 slower ones, on the less symmetric faces above all, had not ended, and may do worse). It changed 1 of 18 barriers by over 0.03 eV (+0.12 eV), and 3 more had a value in only one of the searches. Rearranged structures are only met by chance, and it met one over 0.1 eV below the usual search's lowest in 4 of those cases. In one its lowest site was 0.1 eV (3%) lower.", "Thicker or wider slabs of this sort weren't tried with an adatom."], "meanings": "An adsorption energy is from the clean slab and the free atom, and is negative where the atom binds. A barrier for hopping is the highest saddle on the lowest route that was found from the adatom's lowest site to a copy of it, less that site's energy. A structure counts as rearranged, and not as a site, if an atom of the slab has left its place, or if the adatom lies over 2 Å below where it would touch the slab from above (by covalent radii).", "energies_eV": {"barrier for hopping, in the easiest direction": {"r²SCAN+rVV10": 0.143, "rev-vdW-DF2": 0.076, "PBEsol": 0.041, "HSE06": 0.19}, "barrier for hopping, in any other direction": {"r²SCAN+rVV10": 1.008, "rev-vdW-DF2": 0.924, "PBEsol": 0.874, "HSE06": 0.867}, "adsorption energy": {"r²SCAN+rVV10": -2.468, "rev-vdW-DF2": -2.245, "PBEsol": -2.506, "HSE06+D3(BJ)": -2.262}}, "agreement_between_methods": ["The barrier for hopping spans 0.149 eV among these 4 methods, or 132% of their mean size.", "The adsorption energy spans 0.261 eV among these 4 methods, or 11% of their mean size.", "They agree on the sign of each energy that more than one of them gives."], "rates_per_second": {"about": "At 25, 100, 250 and 400 °C, for crossing one copy of that saddle from the site that its barrier counts from, by transition-state theory with no tunnelling or recrossing. Every method takes r²SCAN+rVV10's prefactors, which treat the adatom alone, on a held slab, as a quantum harmonic oscillator. The prefactors haven't been checked against measurements, and an error of 0.1 eV in a barrier changes a rate 49-fold at 25 °C and 5.6-fold at 400 °C.", "hopping, in the easiest direction": {"prefactor": "1.3e12, 1.3e12, 1.3e12, 1.2e12 (from vibrations of 0.8, 1.8 and 2.9 THz at the site, and 1.6 and 2.1 THz across the saddle)", "note": "The barrier is under 3 kT from 25 °C in rev-vdW-DF2 and PBEsol, and from 400 °C in r²SCAN+rVV10. The motion is then no longer by separate hops, and the rate is only a scale.", "r²SCAN+rVV10": "4.8e9, 1.5e10, 5.2e10, 1.1e11", "rev-vdW-DF2": "6.5e10, 1.2e11, 2.3e11, 3.4e11", "PBEsol": "2.5e11, 3.5e11, 5.0e11, 6.2e11", "HSE06": "7.7e8, 3.4e9, 1.8e10, 4.7e10", "fastest_over_slowest": "3.3e2, 1.0e2, 27, 13"}, "hopping, in any other direction": {"prefactor": "1.4e12, 1.4e12, 1.4e12, 1.4e12 (from vibrations of 0.8, 1.8 and 2.9 THz at the site, and 1.2 and 2.4 THz across the saddle)", "r²SCAN+rVV10": "1.3e-5, 3.5e-2, 2.8e2, 4.1e4", "rev-vdW-DF2": "3.5e-4, 4.8e-1, 1.8e3, 1.7e5", "PBEsol": "2.4e-3, 2.3e0, 5.5e3, 4.1e5", "HSE06": "3.2e-3, 2.8e0, 6.4e3, 4.6e5", "fastest_over_slowest": "2.4e2, 80, 23, 11"}}, "routes_in_r²SCAN+rVV10": {"barrier for hopping, in the easiest direction": "The route runs along the [1-10] chains. On the corrected potential the route has 2 moves, of 1.6 and 2.4 Å, and advances by (4.0, 0.0) Å.", "barrier for hopping, in any other direction": "The route runs across the [1-10] chains. On the corrected potential the route has 1 move, of 5.7 Å, and advances by (0.0, -5.7) Å."}, "sites_and_saddles_in_r²SCAN+rVV10": {"lowest site": {"nearest_neighbours_A": "1 As at 2.51, 1 Ga at 2.53", "height_over_the_clean_slab's_outermost_atom_A": 0.71, "most_displaced_atom_of_the_slab": "Ga, by 0.42 Å", "adatom's_Bader_charge_e": -0.29, "adatom's_Hirshfeld_moment_muB": 0.27, "cell's_moment_muB": 1.0, "highest_filled_and_lowest_empty_level_at_the_sampled_k_points_from_the_vacuum_eV": {"r²SCAN+rVV10": [-5.21, -4.71], "HSE06+D3(BJ)": [-5.25, -4.46]}, "atoms_around_the_adatom_A": "Au 0.00 0.00 0.00; As 0.76 -2.25 -0.82; Ga -1.11 2.01 -1.06; Ga 0.77 -0.94 -2.97; As -1.20 0.49 -3.00; As 0.84 3.47 -0.66; Ga 2.82 2.28 -1.34; Ga -1.30 -3.40 -1.38; As -3.20 -2.12 -0.70; As 2.80 0.45 -2.93"}, "saddle of the hop in the easiest direction": {"energy_over_the_lowest_site_eV": 0.143, "nearest_neighbours_A": "1 As at 2.64, 1 Ga at 2.71, 1 Ga at 2.72, 1 Ga at 3.09", "height_over_the_clean_slab's_outermost_atom_A": 0.47, "most_displaced_atom_of_the_slab": "Ga, by 0.26 Å", "adatom's_Bader_charge_e": -0.33, "adatom's_Hirshfeld_moment_muB": 0.24, "cell's_moment_muB": 1.0, "highest_filled_and_lowest_empty_level_at_the_sampled_k_points_from_the_vacuum_eV": {"r²SCAN+rVV10": [-4.74, -4.35], "HSE06+D3(BJ)": [-4.74, -4.1]}, "adatom's_rough_share_of_the_motion_along_the_path": 0.72, "atoms_around_the_adatom_A": "Au 0.00 0.00 0.00; As 0.00 -2.58 -0.55; Ga -1.89 1.69 -0.97; Ga 1.90 1.69 -0.97; Ga 0.00 -1.39 -2.76; As 0.00 3.15 -0.45; As -2.00 0.03 -2.76; As 2.00 0.03 -2.76"}, "saddle of the hop in another direction": {"energy_over_the_lowest_site_eV": 1.008, "nearest_neighbours_A": "1 As at 2.63, 1 As at 2.64, 1 Ga at 2.64", "height_over_the_clean_slab's_outermost_atom_A": 1.63, "most_displaced_atom_of_the_slab": "Ga, by 0.07 Å", "adatom's_Bader_charge_e": -0.26, "adatom's_Hirshfeld_moment_muB": 0.42, "cell's_moment_muB": 1.0, "highest_filled_and_lowest_empty_level_at_the_sampled_k_points_from_the_vacuum_eV": {"r²SCAN+rVV10": [-4.68, -4.22], "HSE06+D3(BJ)": [-4.58, -3.95]}, "adatom's_rough_share_of_the_motion_along_the_path": 0.98, "atoms_around_the_adatom_A": "Au 0.00 0.00 0.00; As 2.03 -0.09 -1.68; As -2.03 -0.09 -1.68; Ga 0.00 -1.30 -2.30; Ga 2.01 1.15 -3.81; Ga -2.01 1.15 -3.81"}}, "in_the_other_searches": {"PBEsol": {"lowest site": {"nearest_neighbours_A": "1 As at 2.50, 1 Ga at 2.51", "size_of_the_adatom's_moment_muB": 0.23}, "saddle of the easiest hop": {"nearest_neighbours_A": "1 As at 2.62, 2 Ga at 2.69, 1 Ga at 3.01, 1 As at 3.03", "size_of_the_adatom's_moment_muB": 0.21}}}, "clean_surface": {"band_edges_on_a_Γ_centred_2x2_mesh_from_the_vacuum_eV": {"r²SCAN+rVV10": [-5.17, -4.16], "HSE06+D3(BJ)": [-5.33, -4.0]}, "the_same_at_the_k_points_of_the_adatom's_runs,_which_can_miss_the_edges": {"r²SCAN+rVV10": [-5.54, -3.85], "HSE06+D3(BJ)": [-5.7, -3.67]}}, "free_atom": {"moment_muB": {"r²SCAN+rVV10": 1.0, "rev-vdW-DF2": 1.0, "PBEsol": 1.0, "HSE06+D3(BJ)": 1.0}}, "run_times": ["r²SCAN+rVV10 relaxation of a clean slab (60 atoms): 88 s on 16 vCPUs (AMD EPYC).", "search for sites and paths on the learned potential PET-MAD-S v1.6.0 (61 atoms): 103 s on 8 vCPUs (Intel Xeon).", "r²SCAN+rVV10 single points that steer the search in the DFT code, 11 runs (61 atoms): 10 to 13 s each on one H100.", "search for sites and paths on the learned potential PET-MAD-S v1.6.0, corrected to the DFT points so far, 6 runs (61 atoms): 152 to 367 s each on 8 vCPUs (AMD EPYC, Intel Xeon).", "r²SCAN+rVV10 points that settle a minimum, and its search for lower states, in the DFT code (61 atoms): 126 s on one H100.", "r²SCAN+rVV10 points that settle a saddle, and its search for lower states, in the DFT code, 4 runs (61 atoms): 35 to 66 s each on one H100.", "r²SCAN+rVV10 single point of a clean slab, with the search for lower states, in the DFT code (60 atoms): 107 s on 16 vCPUs (AMD EPYC).", "r²SCAN+rVV10 states of a free atom in the DFT code (1 atoms): 21 s on 8 vCPUs (AMD EPYC).", "r²SCAN+rVV10 single point of a clean slab, for its band edges, in the DFT code (60 atoms): 7 s on one H200.", "r²SCAN+rVV10 single points for the adatom's vibrations in the DFT code, 3 runs (61 atoms): 25 to 29 s each on one H100.", "rev-vdW-DF2 relaxation of a clean slab, 2 runs (60 atoms): 38 to 86 s each on 16 vCPUs (AMD EPYC, Intel Xeon).", "rev-vdW-DF2 single point of a clean slab, with the search for lower states, in the DFT code (60 atoms): 60 s on 16 vCPUs (AMD EPYC).", "rev-vdW-DF2 states of a free atom in the DFT code (1 atoms): 17 s on 8 vCPUs (AMD EPYC).", "rev-vdW-DF2 points that settle a minimum, and its search for lower states, in the DFT code (61 atoms): 56 s on one H100.", "rev-vdW-DF2 points that settle a saddle, and its search for lower states, in the DFT code, 4 runs (61 atoms): 29 to 54 s each on one H100.", "PBEsol relaxation of a clean slab, 2 runs (60 atoms): 19 to 67 s each on 16 vCPUs (AMD EPYC, Intel Xeon).", "PBEsol single point of a clean slab, with the search for lower states, in the DFT code (60 atoms): 86 s on 16 vCPUs (Intel Xeon).", "PBEsol states of a free atom in the DFT code (1 atoms): 10 s on 8 vCPUs (AMD EPYC).", "PBEsol points that settle a minimum, and its search for lower states, in the DFT code, 2 runs (61 atoms): 37 to 42 s each on one H100.", "PBEsol points that settle a saddle, and its search for lower states, in the DFT code, 4 runs (61 atoms): 36 to 50 s each on one H100.", "PBEsol single points that steer the search in the DFT code, 4 runs (61 atoms): 9 to 22 s each on one H100.", "HSE06+D3(BJ) single point of a clean slab, with the search for lower states, in the DFT code (60 atoms): 33 s on one H200.", "HSE06+D3(BJ) states of a free atom in the DFT code (1 atoms): 19 s on 8 vCPUs (AMD EPYC).", "HSE06+D3(BJ) single point of a clean slab, for its band edges, in the DFT code (60 atoms): 12 s on one H200.", "HSE06+D3(BJ) single points, with the search for lower states, in the DFT code (61 atoms): 130 s on one H100."]}